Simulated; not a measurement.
{"formula": "LuNiSi3", "space_group": "Cmmm", "property": "the elastic constants, and the bulk, shear and Young's moduli, in HSE06", "method": {"name": "small strains in HSE06, starting from the crystal as relaxed in HSE06", "program": "dft", "run_in": "HSE06", "as_run": ["The DFT code strained the relaxed crystal in HSE06. Its stresses are corrected for a coarse k-mesh by runs of r²SCAN. r²SCAN has next to no gap there, so a second coarse mesh checks that correction."], "in_general": "The crystal is relaxed in HSE06, with D3 dispersion if its ground state is in HSE06+D3 or has layers, chains or molecules, and strained slightly along each independent direction, in its magnetic order. Each cell's atoms are relaxed on a coarse k-mesh, and r²SCAN's change of stress on a fine one corrects for that, except in magnetic, correlated or nearly gapless insulators. The moduli are Hill's means at 0 K. The DFT code relaxes the crystal and each strained cell's atoms, and gives the stresses. Our own scripts combine them and fit the constants.", "caveats": ["Those differ slightly, which adds to the error of any difference between the runs, and can by itself fail a check."]}, "caution": "Some of these results are doubtful; see the notes after them.", "values": {"bulk_modulus_in_HSE06_in_GPa": 134, "shear_modulus_in_HSE06_in_GPa": 95, "Young's_modulus_in_HSE06_in_GPa": 230}, "structure": {"cell": {"a": 3.877, "b": 20.768, "c": 3.885}, "sites": [["Lu", "4i", 0, 0.1692, 0], ["Ni", "4j", 0, 0.3893, 0.5], ["Si", "4i", 0, 0.4436, 0], ["Si", "4j", 0, 0.0565, 0.5], ["Si", "4j", 0, 0.2821, 0.5]], "relaxed_in": "HSE06", "starting_structure": "a calculated one, made by putting other elements into a structure from the Materials Project or the Crystallography Open Database and relaxing it with the learned potential PET-OMat"}, "notes_on_the_results": {"notes": ["The DFT code strained the relaxed crystal in HSE06. Its stresses are corrected for a coarse k-mesh by runs of r²SCAN. r²SCAN has next to no gap there, so a second coarse mesh checks that correction.", "Elastic constants in GPa (atoms relaxed under strains of about 2%, x along a and y in the plane of a and b): C₁₁ = 261, C₁₂ = 81.5, C₁₃ = 55.6, C₂₂ = 327, C₂₃ = 64.8, C₃₃ = 232, C₄₄ = 85.6, C₅₅ = 83.3, C₆₆ = 102.", "A polycrystal, by Hill's mean: bulk modulus 134 GPa, shear modulus 94.5 GPa, Young's modulus 230 GPa, Poisson's ratio 0.21.", "A strain moves atoms by up to 0.07 Å, so a constant may depend on the strain's size.", "With 216 k-points on the coarse mesh in place of 100, the bulk and shear moduli are 134 and 94.8 GPa, and single strains' stiffnesses move by up to 2%.", "Held at HSE06's lattice and not its own, and with its atoms relaxed, r²SCAN gives a bulk modulus of 133 GPa and a shear modulus of 92.7 GPa."], "on_the_method": {"caveats": ["With 216 k-points on the coarse mesh in place of 100, the bulk and shear moduli are 134 and 94.8 GPa, and single strains' stiffnesses move by up to 2%."]}}, "run_times": {"this_calculation": ["r²SCAN relaxation in a fixed cell for the elastic constants, 7 runs (10 atoms, 15×15×15 k-mesh): from 3.3 min (5 steps) to 5.9 min (7 steps) on 16 vCPUs, summing to 33 min.", "HSE06 relaxation in a fixed cell for the elastic constants, 6 runs (10 atoms, 100 k-points): from 3.3 min (4 steps) to 7.2 min (7 steps) on 16 vCPUs (AMD EPYC), summing to 35 min.", "r²SCAN single point for the elastic constants, 12 runs (10 atoms): from 13 s (100 k-points) to 26 s (216 k-points) on 4 vCPUs (Intel Xeon), summing to 3.8 min.", "r²SCAN single point for the elastic constants, 6 runs (10 atoms, 15×15×15 k-mesh): 36 to 57 s each on 16 vCPUs (AMD EPYC), summing to 4.4 min.", "HSE06 single point for the elastic constants, 6 runs (10 atoms, 216 k-points): 3.8 to 5.4 min each on 16 vCPUs, summing to 26 min.", "Together these used 27 vCPU-hours."]}}